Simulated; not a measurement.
{"formula": "La3PtAg", "space_group": "P-1", "property": "orbital make-up of the electronic states", "method": {"name": "r²SCAN, with Löwdin's projections of the states", "program": "our DFT code", "known_error": "In our tests on 61 crystals, our DFT code and VASP agreed within 0.05 eV on a centre and 1 point on a share nine times in ten, but another choice of orbitals often changes a share by 10 to 60% of itself, and typically moves a centre by 0.1 eV, or by 0.3 for an early metal's d and 0.7 for a metal's p."}, "notes": ["Our DFT code projects the states on free atoms' orbitals, made orthogonal by Löwdin's method, and our own script averages over energy, so counts and shares are approximate.", "A shell's centre is the mean energy of the middle 80% of its filled states, over all its element's atoms, and its marks are the means around their 10% and 90% points. Its count includes its share of the bonds, so a formally empty shell has one too.", "Energies are from the Fermi level, and states are counted down to −12 eV, or −17 for La 5d. A shell may have gaps between its marks, so its centre is a mean and needn't be a level. Weight in a distant band can pull a mark far out, and the centre too.", "Densities of states are of both spins, and are converged to about 5%, except beside narrow peaks and in dips. Those at the Fermi level are averaged over about 0.1 eV, so beside a steep edge they take in its tail.", "The rest of the states lies in shells that aren't named, such as most elements' outer s, or in no orbital, as between the atoms. Most metals' empty p shells aren't projected on, so their neighbours' counts and shares take in part of that weight.", "The d shell of La is wide enough to take in part of the neighbours' states, so its weight in the filled states and at the Fermi level can be too high.", "The f shell of La is empty in the free atom, so its count is mixed in from other states, and its weight in the filled states and at the Fermi level depends much on the projection.", "These states are calculated without spin–orbit coupling, which would split Pt 5d."], "structure": {"cell": {"a": 5.892, "b": 6.832, "c": 8.385, "alpha": 99.37, "beta": 102.25, "gamma": 112.6}, "sites": [["La", "2i", 0.0648, 0.2, 0.3226], ["La", "2i", 0.2951, 0.8182, 0.1209], ["La", "2i", 0.3215, 0.4509, 0.7457], ["Pt", "2i", 0.2365, 0.1868, 0.9883], ["Ag", "2i", 0.3565, 0.7697, 0.4902]], "relaxed_in": "r²SCAN", "starting_structure": "a calculated one from the Alexandria database"}, "values": {"filled_shells": {"La 5d": {"electrons_per_atom": 2.2, "centre_eV": -1.71, "lower_mark_eV": -4.4, "upper_mark_eV": -0.2}, "La 4f": {"electrons_per_atom": 0.1, "centre_eV": -1.89, "lower_mark_eV": -4.4, "upper_mark_eV": -0.1}, "Pt 5d": {"electrons_per_atom": 8.8, "centre_eV": -3.76, "lower_mark_eV": -4.4, "upper_mark_eV": -3.0}, "Ag 4d": {"electrons_per_atom": 9.7, "centre_eV": -4.93, "lower_mark_eV": -5.3, "upper_mark_eV": -4.5}}, "states_at_the_fermi_level_per_eV_per_atom": 0.88, "mean_states_per_eV_per_atom_in_ranges_from_the_fermi_level": {"−1.5 to 0 eV": 0.78, "−0.3 to 0 eV": 0.92, "0 to 0.3 eV": 0.97, "0 to 1.5 eV": 1.36}, "shares_at_the_fermi_level_percent": {"La 5d": 72, "La 4f": 8, "Pt 5d": 3, "Ag 4d": 1, "the rest": 16}, "states_at_the_fermi_level_per_eV_per_atom_of_its_element": {"La 5d": 1.05, "La 4f": 0.12, "Pt 5d": 0.14, "Ag 4d": 0.057}}, "ground_state": {"method": "r²SCAN", "program": "our DFT code", "energy_above_hull_meV_per_atom": 65, "magnetic_order": "none", "kind_of_order_is_decided_in_this_method": false}, "notes_on_the_results": {"notes": ["Within 1.5 eV of the Fermi level the density of states, per eV and atom and averaged over about 0.1 eV, is highest (2.19) at the upper end of that range. Within 1.5 eV of the Fermi level it is lowest (0.33) at the lower end of that range."]}, "run_times": {"this_property": ["Our DFT code, r²SCAN single point with density of states (10 atoms, 210 k-points, 1,287-point k-mesh for the density of states): 66 s on 16 vCPUs (AMD EPYC)."]}}